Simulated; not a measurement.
{"formula": "TiO(IO3)2", "space_group": "Cmc2_1", "property": "band gap", "method": {"name": "HSE06, without phonons or spin–orbit coupling, but for the values that name the coupling", "program": "dft", "known_error": "In our tests on 25 oxides of early transition metals to which it gave 2 to 4 eV, HSE06 missed the measured gap, mostly an edge of absorption, by 0.4 eV on average, and was usually too wide."}, "notes": ["The change that spin–orbit coupling makes to the gap is from HSE06 made self-consistent with it.", "Coordinates of k are in the reciprocal axes of the conventional cell."], "structure": {"cell": {"a": 10.173, "b": 8.062, "c": 7.186}, "sites": [["Ti", "4a", 0, 0.0054, 0], ["I", "8b", 0.2416, 0.3062, 0.2344], ["O", "4a", 0, 0.0752, 0.2328], ["O", "8b", 0.1369, 0.1678, 0.5429], ["O", "8b", 0.1378, 0.1701, 0.9266], ["O", "8b", 0.1695, 0.4918, 0.7356]], "relaxed_in": "r²SCAN+rVV10", "starting_structure": "a calculated one from the Materials Project"}, "values": {"band_gap_eV": 3.85, "gap_type": "direct", "valence_top_at": "zone-boundary point k = (1, 0, 0)", "conduction_bottom_at": "zone-boundary point k = (1, 0, 0)", "least_direct_gap_eV": 3.85, "band_gap_with_spin_orbit_eV": 3.76, "least_direct_gap_with_spin_orbit_eV": 3.76}, "ground_state": {"method": "r²SCAN+rVV10", "program": "dft", "energy_above_hull_meV_per_atom": 8, "band_gap_eV": 2.82, "band_gap_with_spin_orbit_eV": 2.77, "magnetic_order": "none"}, "notes_on_the_results": {"notes": ["The valence bands are as high at Γ, to within 0.01 eV."]}, "run_times": {"this_property": ["HSE06 single point with band energies, 2 runs (20 atoms): 28 s (3×3×3 k-mesh, bands at 1 k-point) and 57 s (48 k-points, bands at 4 k-points) on 16 vCPUs (AMD EPYC).", "HSE06+SOC single point with band energies (20 atoms, 3×3×3 k-mesh, bands at 1 k-point): 2.9 min on 32 vCPUs (AMD EPYC).", "Together these used 1.9 vCPU-hours."]}}